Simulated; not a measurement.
{"formula": "As2S3", "space_group": "P2_1/c", "property": "the formation energy and the cohesive energy", "method": {"name": "the RPA on formation and cohesion, starting from the crystal as relaxed in r²SCAN+rVV10", "program": "VASP 6.6.1", "as_run": ["VASP calculated the energy by the RPA, with exact exchange, on r²SCAN's orbitals, for the structure that r²SCAN+rVV10 relaxed, and moved no atom."], "by_quantity": ["formation energy, cohesive energy: RPA"], "in_general": "Exact exchange plus correlation in the random-phase approximation (RPA), on r²SCAN's orbitals, for the relaxed crystal, its elements and most free atoms, without vibrations. It takes metals and magnets. In our tests it missed 41 measured formation enthalpies by 0.05 eV per atom on average, and r²SCAN by 0.07. Twelve light insulators' cohesive energies were 0.1 to 0.4 eV per atom below the measurements in Goldzak et al. (2022). VASP gives the exchange and correlation energies. In a second check, our DFT code repeats them for the crystal and most elements, but no free atom. Our own scripts combine and extrapolate runs with several cutoffs, k-meshes, boxes and frozen cores.", "caveats": ["The error is judged from the changes with the k-mesh and from tests against a second program. The cohesive energy's error also has an allowance for the free atoms, which is largest, and partly a guess, for an open d shell. Both errors leave out the RPA's own error.", "The RPA's orbitals, r²SCAN's and not PBEsol's, were chosen here partly because they matched measured energies and volumes slightly better, in tests that may have included this crystal."]}, "notes": ["VASP calculated the energy by the RPA, with exact exchange, on r²SCAN's orbitals, for the structure that r²SCAN+rVV10 relaxed, and moved no atom.", "The error is judged from the changes with the k-mesh and from tests against a second program. The cohesive energy's error also has an allowance for the free atoms, which is largest, and partly a guess, for an open d shell. Both errors leave out the RPA's own error. Between two forms of one formula the elements cancel, which usually leaves an error of 0.01 to 0.025 eV per atom. The calculations went as far as 10 k-points for As₂S₃."], "structure": {"cell": {"a": 4.28, "b": 9.634, "c": 12.196, "beta": 110.06}, "sites": [["As", "4e", 0.0988, 0.3074, 0.2342], ["As", "4e", 0.3759, 0.179, 0.0129], ["S", "4e", 0.0572, 0.706, 0.1224], ["S", "4e", 0.1669, 0.1027, 0.1516], ["S", "4e", 0.3868, 0.6222, 0.9006]], "relaxed_in": "r²SCAN+rVV10", "starting_structure": "a measured one from the Crystallography Open Database"}, "values": {"formation_energy_by_the_RPA_in_eV_per_atom": -0.2, "cohesive_energy_by_the_RPA_in_eV_per_atom": 2.96}, "notes_on_the_results": {"notes": ["Formation energy by the RPA: −0.20 ± 0.03 eV per atom, from grey As (space group R-3m) and orthorhombic S₈ (space group Fddd), whose energies were found beforehand. That form of S is over our size limit for this set-up of the RPA, so its energy is taken as that of rhombohedral S₆ (space group R-3), less the 40 meV per atom by which r²SCAN+rVV10 puts that above it. Solid As and S are as r²SCAN+rVV10 relaxed them.", "r²SCAN+rVV10 itself gives a formation energy of −0.172 eV per atom.", "Cohesive energy by the RPA: 2.96 ± 0.05 eV per atom, from free atoms, without zero-point motion. For comparison, it gives 2.82 for grey As and 2.73 for orthorhombic S₈, in eV per atom.", "r²SCAN+rVV10 itself gives a cohesive energy of 3.24 eV per atom. On the same structure as the RPA, exact exchange alone gives 0.9 eV per atom."], "on_the_method": {"uncertainty_of_the_calculation": {"formation energy": "0.03 eV per atom", "cohesive energy": "0.05 eV per atom"}}}, "run_times": {"this_calculation": ["Choice of k-meshes: 2 s on 4 vCPUs (AMD EPYC).", "VASP, r²SCAN ground state, 4 runs (20 atoms): from 33 s (2 k-points) to 8.4 min (432 k-points) on 16 vCPUs, summing to 12 min.", "VASP, RPA@r²SCAN total energy with its ground state (20 atoms, 2 k-points, 400 eV cutoff, all bands, 267 eV response cutoff): 79 min on 32 vCPUs (Intel Xeon).", "VASP, EXX@r²SCAN energy with its ground state, 2 runs (20 atoms, 6 k-points): 73 s to 8.6 min each on 16 vCPUs.", "VASP, RPA@r²SCAN total energy at reduced cutoffs with its ground state, 3 runs (20 atoms, 320 eV cutoff, bands to 220 eV, 150 eV response cutoff): from 6.8 min (2 k-points) to 42 min (10 k-points) on 32 vCPUs (AMD EPYC), summing to 67 min.", "Together these used 83 vCPU-hours."]}}